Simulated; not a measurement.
{"formula": "Sr2Ga2Sn3", "space_group": "Cmcm", "property": "orbital make-up of the electronic states", "method": {"name": "r²SCAN, with Löwdin's projections of the states", "program": "our DFT code", "known_error": "In our tests on 61 crystals, our DFT code and VASP agreed within 0.05 eV on a centre and 1 point on a share nine times in ten, but another choice of orbitals often changes a share by 10 to 60% of itself, and typically moves a centre by 0.1 eV, or by 0.3 for an early metal's d and 0.7 for a metal's p."}, "notes": ["Our DFT code projects the states on free atoms' orbitals, made orthogonal by Löwdin's method, and our own script averages over energy, so counts and shares are approximate.", "A shell's centre is the mean energy of the middle 80% of its filled states, over all its element's atoms, and its marks are the means around their 10% and 90% points. Its count includes its share of the bonds, so a formally empty shell has one too.", "Energies are from the Fermi level, and states are counted down to −17 eV. A shell may have gaps between its marks, so its centre is a mean and needn't be a level. Weight in a distant band can pull a mark far out, and the centre too.", "Densities of states are of both spins, and are converged to about 5%, except beside narrow peaks and in dips. Those at the Fermi level are averaged over about 0.1 eV, so beside a steep edge they take in its tail.", "The rest of the states lies in shells that aren't named, such as most elements' outer s, or in no orbital, as between the atoms. Most metals' empty p shells aren't projected on, so their neighbours' counts and shares take in part of that weight.", "The empty d shell of Sr is projected on for the shares, and not for the counts.", "The d shell of Sr is wide enough to take in part of the neighbours' states, so its weight at the Fermi level can be too high.", "These states are calculated without spin–orbit coupling, which would split Sn 5p."], "structure": {"cell": {"a": 4.999, "b": 21.186, "c": 7.557}, "sites": [["Sr", "4c", 0, 0.0445, 0.25], ["Sr", "4c", 0, 0.8394, 0.25], ["Ga", "8f", 0, 0.3054, 0.5518], ["Sn", "4c", 0, 0.2152, 0.25], ["Sn", "8f", 0, 0.433, 0.0603]], "relaxed_in": "r²SCAN", "starting_structure": "a calculated one from the Alexandria database"}, "values": {"filled_shells": {"Ga 4s": {"electrons_per_atom": 1.4, "centre_eV": -5.67, "lower_mark_eV": -9.3, "upper_mark_eV": -1.0}, "Ga 4p": {"electrons_per_atom": 2.0, "centre_eV": -3.44, "lower_mark_eV": -8.3, "upper_mark_eV": -0.6}, "Sn 5s": {"electrons_per_atom": 1.5, "centre_eV": -7.27, "lower_mark_eV": -9.4, "upper_mark_eV": -2.6}, "Sn 5p": {"electrons_per_atom": 3.1, "centre_eV": -2.52, "lower_mark_eV": -6.5, "upper_mark_eV": -0.6}}, "states_at_the_fermi_level_per_eV_per_atom": 0.43, "mean_states_per_eV_per_atom_in_ranges_from_the_fermi_level": {"−1.5 to 0 eV": 0.44, "−0.3 to 0 eV": 0.42, "0 to 0.3 eV": 0.46, "0 to 1.5 eV": 0.42}, "shares_at_the_fermi_level_percent": {"Sn 5p": 36, "Sr 4d": 21, "Ga 4p": 21, "Ga 4s": 10, "Sn 5s": 7, "the rest": 4}, "states_at_the_fermi_level_per_eV_per_atom_of_its_element": {"Sr 4d": 0.32, "Ga 4s": 0.16, "Ga 4p": 0.32, "Sn 5s": 0.075, "Sn 5p": 0.36}}, "ground_state": {"method": "r²SCAN", "program": "our DFT code", "energy_above_hull_meV_per_atom": 116, "magnetic_order": "none"}, "notes_on_the_results": {"notes": ["Within 1.5 eV of the Fermi level the density of states, per eV and atom and averaged over about 0.1 eV, is highest (0.52) at +1.05 eV. Within 1.5 eV of the Fermi level it is lowest (0.28) at +0.50 eV.", "The remaining notes are on the crystal's structure and ground state.", "Another structure of this formula, one from Alexandria in space group C2/m, lies 60 meV per atom below the crystal."]}, "run_times": {"this_property": ["Our DFT code, r²SCAN single point with density of states, 2 runs (14 atoms, 245 k-points, 1,764-point k-mesh for the density of states): 88 to 94 s each on 16 vCPUs (Intel Xeon).", "Of these, the runs added for the analysis of the shells (methods run: r²SCAN) used 25 vCPU-minutes.", "Of these, the runs added for the analysis of the Fermi level (methods run: r²SCAN) used 23 vCPU-minutes.", "A calculation may also rest on runs that weren't added for it."]}}